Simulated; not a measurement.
{"formula": "Cs2LiAmI6", "space_group": "Fm-3m", "property": "relaxed structure and formation energy", "method": {"name": "r²SCAN+rVV10", "program": "dft", "known_error": "On compounds of Pa to Cm in our tests, with or without rVV10, it missed over 50 measured formation enthalpies by 0.07 to 0.08 eV per atom and 147 volumes by 2.2% on average."}, "notes": ["DFT took every step of the relaxation. No distortion of lower symmetry was looked for, except any that an order of spins or orbitals brings, so the crystal may be unstable against one.", "The values with spin–orbit coupling rest on a further run, with no atom moved and the spins started along c. All the others leave it out. With Pa to Cm we haven't tested the coupling's effect on the formation energy against measurement, and it can differ much between functionals and between programs.", "The hull is built from a list of measured and predicted phases of these elements, in the same method. Most of those were relaxed by a learned potential and then loosely by DFT, which in a few left the potential's cell as it was.", "In our tests the cohesive energies of Th to Cm missed by up to 1 eV per atom.", "The density takes Am's mass number as 243.", "Our list of phases has no other structure of this formula, so none was compared.", "Nearly all the compounds of Am from which the hull is built are copies of like elements' compounds, so a missing competing phase is likelier than usual.", "A partly filled 5f shell has several states in r²SCAN, and a calculation can end in one that is up to 0.1 eV per atom above the lowest, with another gap and another ranking of the magnetic orders. In our tests against measurement, r²SCAN bound trivalent americium too weakly, by about 0.8 eV for each Am atom, and tetravalent by 0.4. So it can make americium divalent where it really isn't.", "The moments on americium are the spins alone, without the orbital moment. In trivalent americium, the usual kind, the orbital moment cancels the spin, so americium may really have no moment.", "Americium has no stable isotope, so this crystal is radioactive.", "Its two gaps alone don't show whether spin–orbit coupling has inverted the bands.", "r²SCAN+rVV10 can choose the wrong magnetic order, or give one to a crystal that really has none."], "caution": "Some of these results are doubtful; see the notes after them.", "structure": {"cell": {"a": 11.96}, "sites": [["Cs", "8c", 0.25, 0.25, 0.25], ["Li", "4a", 0, 0, 0], ["Am", "4b", 0.5, 0.5, 0.5], ["I", "24e", 0.2444, 0, 0]], "relaxed_in": "r²SCAN+rVV10", "before_relaxation": {"source": "a guess, made by putting other elements into another crystal's structure, with its cell estimated from like compounds, by learned potentials and a fit to DFT's volumes", "space_group": "Fm-3m", "cell": {"a": 12.132}, "sites": [["Cs", "8c", 0.25, 0.25, 0.25], ["Li", "4a", 0, 0, 0], ["Am", "4b", 0.5, 0.5, 0.5], ["I", "24e", 0.2451, 0, 0]]}}, "values": {"formation_energy_eV_per_atom": -1.552, "energy_above_hull_meV_per_atom": 9, "cohesive_energy_eV_per_atom": 3.0, "band_gap_eV": 0.13, "gap_is_direct": false, "least_direct_gap_eV": 0.2, "density_g_per_cm3": 4.96, "volume_Å3_per_atom": 42.77, "magnetic_order": "ferromagnetic", "kind_of_order_is_decided_in_this_method": false, "net_moment_μB_per_formula_unit": 6.0, "formation_energy_with_spin_orbit_eV_per_atom": -1.549, "band_gap_with_spin_orbit_eV": 0.13, "dimensions_of_bonding": 3, "is_polar": false, "nearest_neighbours_Å": {"Li–I": 2.92, "Am–I": 3.06, "Cs–I": 4.23}, "neighbours": {"Cs": "12 I at 4.23 Å [CsI₁₂ cuboctahedron]", "Li": "6 I at 2.92 Å [LiI₆ octahedron]", "Am": "6 I at 3.06 Å [AmI₆ octahedron]", "I": "1 Li at 2.92 Å, 1 Am at 3.06 Å and 4 Cs at 4.23 Å"}, "lowest_mixture_of_other_formulas": [{"formula": "Cs2AmI5", "space_group": "Pnma", "share_of_atoms": 0.8, "formation_energy_eV_per_atom": -1.61, "structure_is_by_analogy": true}, {"formula": "LiI", "space_group": "Fm-3m", "share_of_atoms": 0.2, "formation_energy_eV_per_atom": -1.365, "structure_is_from": "the Materials Project"}], "energy_above_that_mixture_meV_per_atom": 9}, "notes_on_the_results": {"notes": ["Through its 6 I, Li shares corners with 6 Am. Through its 6 I, Am shares corners with 6 Li. That count leaves out Cs.", "The formation energy is relative to bcc Cs, bcc Li, double hcp Am (antiferromagnetic in r²SCAN+rVV10, unlike the real metal) and solid I₂.", "The relaxed crystal is itself among the listed phases, one built by analogy with a form of Cs₂LiCeI₆.", "The magnetic order is undecided, since the lowest states are too close to rank with confidence.", "A distortion to a lower symmetry strains the crystal by up to 1.4% and shifts atoms by up to 0.01 Å, which is averaged out in the structure that is given.", "Both edges of the gap belong to the majority spin. The least direct gap within one spin lies at L. r²SCAN puts the filled 5f levels of americium too high and the empty ones too low, so the real gap may be much wider than r²SCAN's, as it was by 1.5 to 2 eV in our tests of three dioxides."]}, "run_times": {"relaxation_and_ground_state": ["r²SCAN+rVV10 single point, 7 runs (10 atoms, spin-polarised): from 25 s to 72 s (both of those: 4×4×4 k-mesh, light settings) on 4 vCPUs, summing to 5.4 min.", "r²SCAN+rVV10 single point, 5 runs (20 atoms, spin-polarised): from 24 s (32 k-points, light settings) to 2.2 min (63 k-points) on 16 vCPUs, summing to 4.4 min.", "r²SCAN+rVV10 relaxation, 6 runs (spin-polarised): from 30 s (10 atoms, 6×6×6 k-mesh, 2 steps) to 2.7 min (20 atoms, 36 k-points, 6 steps) on 16 vCPUs, summing to 8.0 min.", "r²SCAN+rVV10 single point with band energies, 3 runs (10 atoms, 98 k-points, spin-polarised): from 20 s (bands at 7 k-points) to 45 s (bands at 61 k-points) on 16 vCPUs (AMD EPYC), summing to 86 s.", "r²SCAN+rVV10 single point with band energies (10 atoms, 3×3×3 k-mesh, bands at 11 k-points, spin-polarised): 71 s on 4 vCPUs (Intel Xeon).", "r²SCAN+rVV10+SOC single point with band energies, 2 runs (10 atoms, 3×3×3 k-mesh): 2.8 min (bands at 11 k-points) and 22 min (with a search for the band edges over many further k-points) on 16 vCPUs.", "Together these used 11 vCPU-hours."]}}